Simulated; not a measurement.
{"formula": "Ca3Al2Si3O12", "space_group": "Ia-3d", "property": "sound speeds, the Debye temperature, and rough estimates of the thermal conductivity", "method": {"name": "Christoffel's equation for sound, starting from the crystal as relaxed in vdW-DF-cx", "program": "VASP 6.6.1", "run_in": "vdW-DF-cx", "by_quantity": ["Debye temperature, longitudinal speed of sound, transverse speed of sound: vdW-DF-cx, from the elastic constants"], "in_general": "The elastic constants, from strained cells in the ground state's own method, give the speeds and the Debye temperature. Cahill's model gives the conductivity of a glass, and Slack's formula a rough one for the crystal, with no scattering calculated and the anharmonicity guessed from Poisson's ratio. In our test on 51 measured crystals, with r²SCAN's elastic constants, Slack's was typically off by a factor of 2.6, either way. The ground state's own program gives the stresses. Our own scripts fit the elastic constants to them, and apply the published formulas."}, "structure": {"cell": {"a": 11.861}, "sites": [["Ca", "24c", 0.125, 0, 0.25], ["Al", "16a", 0, 0, 0], ["Si", "24d", 0.375, 0, 0.25], ["O", "96h", 0.0377, 0.0463, 0.6511]], "relaxed_in": "vdW-DF-cx", "starting_structure": "a measured one from the Crystallography Open Database"}, "values": {"longitudinal_sound_speed_of_a_polycrystal_in_km/s": 9.13, "shear_sound_speed_of_a_polycrystal_in_km/s": 5.34, "Debye_mean_of_the_sound_speeds_in_km/s": 5.92, "highest_sound_speed_in_any_direction_in_km/s": 9.29, "lowest_sound_speed_in_any_direction_in_km/s": 5.21, "acoustic_impedance_of_a_polycrystal_in_MRayl": 32.7, "Debye_temperature_from_the_elastic_constants_in_K": 807, "least_lattice_thermal_conductivity_at_300_K_by_Cahill's_model_in_W/(m_K)": 1.58, "lattice_thermal_conductivity_at_300_K_by_Slack's_formula_in_W/(m_K)": 7.1}, "notes_on_the_results": {"notes": ["Sound, from the elastic constants by VASP's vdW-DF-cx: in a polycrystal 9.13 km/s lengthwise and 5.34 in shear, from a bulk modulus of 163 GPa, a shear modulus of 102 GPa and a density of 3.59 g/cm³. Its acoustic impedance is 32.7 MRayl.", "The three waves' speeds in km/s are 9.29, 5.21 and 5.21 along a. Over all directions they range from 5.21 to 9.29.", "Debye temperature: 807 K, from a mean speed of 5.92 km/s, which is over the single crystal's directions and weights the slowest waves most.", "Cahill's model gives 1.58 W/(m K) at 300 K for the conductivity that its lattice would have as a glass, which is roughly the least that it could have.", "Slack's formula gives 7.1 W/(m K) at 300 K, for 80 atoms in the primitive cell and a Grüneisen parameter of 1.45, which is only guessed from Poisson's ratio, 0.24. No scattering of phonons was calculated."]}, "run_times": {"this_calculation": ["The learned potential PET-OMat, finite-difference Hessian to precondition DFT's relaxation, 2 runs (80 atoms): 25 s each on 4 vCPUs (AMD EPYC).", "VASP, vdW-DF-cx relaxation in a fixed cell for the elastic constants, 2 runs (80 atoms, 3×3×3 k-mesh, 3 steps): 21 to 34 min each on 32 vCPUs (Intel Xeon).", "Together these used 29 vCPU-hours."]}}